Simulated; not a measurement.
{"formula": "VMoO5", "space_group": "P4/nmm", "property": "relaxed structure and ground state", "method": {"name": "revPBE", "program": "dft", "in_general": "The crystal is relaxed with density functional theory in a plane-wave PAW code, using revPBE, a GGA functional, with spin. DFT starts from a learned potential's guess (PET-MAD or PET-OMat) where that lies near the starting structure, and from the starting structure too where the guess goes far. A few collinear magnetic orders are tried wherever a moment survives, and the relaxation keeps the starting symmetry unless such an order lowers it. All this is at 0 K, for perfectly ordered crystals, without zero-point energy, spin–orbit coupling, a Hubbard U or long-range dispersion forces."}, "caution": "Some of these results are doubtful; see the notes after them.", "values": {"volume_Å3_per_atom": 17.79, "density_g_per_cm3": 3.03, "formation_energy_eV_per_atom": -2.061, "band_gap_eV": 0.91, "least_direct_gap_eV": 0.91, "magnetic_order": "antiferromagnetic", "net_spin_moment_μB_per_formula_unit": 0.0, "largest_atomic_spin_moment_μB": 0.52}, "structure": {"origin_choice": 2, "cell": {"a": 6.702, "c": 5.544}, "sites": [["V", "2c", 0.25, 0.25, 0.2842], ["Mo", "2a", 0.75, 0.25, 0], ["O", "2c", 0.25, 0.25, 0.5707], ["O", "8i", 0.25, 0.5332, 0.1863]], "relaxed_in": "revPBE", "starting_structure": "a measured one from the Crystallography Open Database", "before_relaxation": {"space_group": "P4/n", "origin_choice": 2, "cell": {"a": 6.608, "c": 4.265}, "sites": [["V", "2c", 0.25, 0.25, 0.3395], ["Mo", "2a", 0.25, 0.75, 0], ["O", "2c", 0.25, 0.25, 0.7327], ["O", "8g", 0.0377, 0.7034, 0.7597]]}}, "measured": ["The calculation began from the structure of COD 1535988 (Acta Chemica Scandinavica 20, 722, 1966)."], "notes_on_the_results": {"notes": ["Relaxed VMoO₅: space group P4/nmm, 14 atoms in the primitive cell, 17.79 Å³ per atom, 3.03 g/cm³", "The crystal began in space group P4/n with 14 atoms in the primitive cell, and ended within 0.03 Å of this higher symmetry.", "Neighbours: V has 5 O (1 at 1.59 and 4 at 1.97 Å) [VO₅ square pyramid]. Mo has 4 O at 1.78 Å [MoO₄ tetrahedron]. O1 has 1 V at 1.59 Å. O2 has 1 Mo at 1.78 Å and 1 V at 1.97 Å (Mo–O–V 161°). The shortest V–Mo distance is 3.70 Å.", "The strongest bonds, judged by their lengths, form layers, and the shortest contact between those is O–O at 3.89 Å.", "DFT ends in this structure both from the starting structure and from a learned potential's guess.", "Formation energy: −2.061 eV per atom, from bcc V (space group Im-3m), bcc Mo (space group Im-3m) and O₂ molecules.", "Magnetism: antiferromagnetic, with no net moment. Spins are opposed in all of the V–V pairs at 5.31 Å and in none at 5.54 Å. The spins form alternating (100) layers, 3.4 Å apart. The moments within atomic spheres, whose radii are about 0.4 of each atom's shortest bond and so grow with it, are V ±0.52, O1 ±0.07 μB.", "No state is clearly lower than this one, of those found from 16 collinear starts. On the structure relaxed from parallel spins, rougher runs with fewer k-points give the states these energies in meV per V, by the share of V–V pairs that are opposed: none at 5.32 Å and all at 5.55 Å, −61; this order (all at 5.32 Å and none at 5.55 Å), −61; half at 5.32 Å and all at 5.55 Å, −33; half at 5.32 Å and none at 5.55 Å, −33; parallel, 0. With each relaxed and with the full k-points, this state lies 64 meV per V below parallel spins. The list leaves out further states, from +0.2 up. In the list, the state at 0 is a metal.", "Band gap (revPBE): 0.91 eV, direct, at M. The valence bands are as high at A, to within 0.01 eV."], "on_the_method": {"caveats": ["Its layers, chains or molecules are all but unbound in this functional, so its volume probably depends on where the relaxation stopped."]}}, "run_times": {"this_calculation": ["revPBE single point, 17 runs: from 5 s (14 atoms, 90 k-points, spin-polarised, light settings) to 34 s (28 atoms, 36 k-points, spin-polarised, light settings) on 4 vCPUs, summing to 4.1 min.", "revPBE single point, 4 runs (28 atoms, spin-polarised, light settings): from 8 s (36 k-points) to 14 s (45 k-points) on 16 vCPUs (AMD EPYC), summing to 40 s.", "revPBE relaxation, 11 runs: from 5 s (14 atoms, 54 k-points, spin-polarised, 2 steps) to 26 s (14 atoms, 90 k-points, spin-polarised, 11 steps) on 16 vCPUs (AMD EPYC), summing to 2.5 min.", "revPBE relaxation (14 atoms, 48 k-points, spin-polarised, 12 steps): 67 s on 4 vCPUs (Intel Xeon).", "revPBE single point with band energies (14 atoms, 144 k-points, bands at 71 k-points, spin-polarised): 12 s on 16 vCPUs (AMD EPYC).", "revPBE single point with band energies (14 atoms, 144 k-points, bands at 6 k-points, spin-polarised): 36 s on 4 vCPUs (Intel Xeon).", "Together these used 78 vCPU-minutes."]}}